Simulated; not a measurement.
{"step": "BH2OCH(CH2N(CH3)2)(CH3)* → dmap* + BH2*", "abbreviations": {"dmap": "1-dimethylamino-2-propoxide, C5H12NO"}, "face": "Cu(111)", "about": "Part of a network of reactions for the thermal atomic layer deposition of Cu on itself. The slab was cut from the crystal at rev-vdW-DF2's lattice (a = 3.608 Å), and is 6.2 Å thick, with its lowest 50% of atoms held. In rev-vdW-DF2's tests of this slab with Cl, CO and an adatom, a finer k-mesh than the energies' moved an energy of adsorption by up to 0.02 eV (1.4%), a wider cell (where the site was the same) by 0.03 eV (2.2%), and more held layers by 0.04 eV (3.0%), where the percentages are of those energies' mean size.", "method": "Plane-wave PAW DFT in our DFT code. rev-vdW-DF2 made the structures and vibrations, from starts that learned potentials proposed, and r²SCAN+rVV10, optB88-vdW and RPBE are single points on those structures. optB88-vdW is close kin to rev-vdW-DF2, so their agreement shows little, and RPBE has no dispersion, so it binds large fragments too weakly. A star marks what is adsorbed. Each fragment is alone in its cell on a clean face, where a film that grows is crowded and rough. Energies are electronic, with no zero-point energy unless they say so. The slab is Cu64, with its lowest 32 atoms held, in a cell of 0.90 nm² by 25 Å, with a dipole correction. Its k-mesh is 2×2 shifted for structures and 4×4 shifted for energies, which are extrapolated from a Gaussian smearing of 0.2 eV. Each energy had a search for lower electronic states. rev-vdW-DF2's also tested for a magnet, and the other methods have spin only where it found one. Wavenumbers are with the slab held still, so by the reduced mass the stretch of a bond to one of its atoms is too low, by up to about half where that atom is much the lighter. Reactants and products are each at their lowest found, and apart, from runs that aren't among those timed here. Free molecules and solids were relaxed in rev-vdW-DF2 too, in cells and meshes of their own, and each method has one cutoff for them and the slab. Atoms count as bonded within 1.22 times the sum of their covalent radii plus 0.1 Å, and hollows of different stacking aren't told apart.", "search": "The learned potential PET-MAD began 18 scans and 40 guesses with the bonds half made, and refined the lowest, which it also tried at 24 other places. Another learned potential climbed from 32 copies of the lowest tops. DFT tried 3 of the lowest paths, and a lower one may exist. Moves between sites and conformers are taken to be faster than the step. One calculator jumped between all these structures, which is the likely cause of any warning on its trajectory's energy.", "known_errors": ["Against 15 barriers of small molecules on Ru, Rh, Ir and NiAl, derived from measurements (three are those of functionals that match molecular beams, one of them RPBE), the mean absolute error was 0.41 eV (46% of the mean size) in rev-vdW-DF2, 0.50 (55%) in r²SCAN+rVV10, 0.35 (39%) in optB88-vdW and 0.16 (18%) in RPBE. On average rev-vdW-DF2 put the 7 from the gas 0.56 eV (77%) too low, the 5 splittings on the surface 0.29 eV (31%) too low and the 3 recombinations 0.28 eV (22%) too high. In rev-vdW-DF2, 29 differences between them of over 0.2 eV (0.87 on average) were 58% off, and 86% had the right sign. So rev-vdW-DF2 missed our pass mark (0.2 eV and 25%, with differences under 50% off and 85% right in sign). RPBE met it. Trends between faces are barely tested. No measured case had a halogen, a precursor or a large ligand, or was on Mo or a silicide.", "A random 162 steps were searched again on PET-MAD alone, about three times as hard and from another seed. In rev-vdW-DF2 its top was over 0.1 eV lower (about 14% of a typical barrier) in 24, and that much higher in 11. Only 10 of the lower ones were converged saddles that lead to the products, and those were at most 0.5 eV lower.", "As a test of the program alone, VASP made r²SCAN+rVV10 single points on the same structures for 1099 steps of smaller fragments without spin. Its barriers differed from our DFT code's by a mean 0.004 eV (0.6% of their mean size), and by at most 0.03."], "outcome": "The top is a saddle that was converged on DFT's forces, with a negative curvature along its mode. DFT relaxations from its two sides gave the structures before and after it. Those could stop at 0.05 eV/Å, so either may be a shelf and no true minimum.", "in_rev-vdW-DF2": {"apart": {"BH2OCH(CH2N(CH3)2)(CH3)*": "B to 3 Cu; H to 1 Cu (×2)", "BH2*": "B to 3 Cu; H to 1 Cu", "dmap*": "O to 3 Cu; N to 1 Cu"}, "along_the_path": {"before": {"eV_against_the_top_on_the_structures_mesh": -1.02, "parting_B1–O4_Å": 1.4, "bonded": "B to 3 Cu; H to 1 Cu (×2); N to 1 Cu"}, "top": {"eV_against_the_top_on_the_structures_mesh": 0.0, "parting_B1–O4_Å": 2.2, "bonded": "B to 3 Cu; H to 1 Cu; O to 2 Cu; N to 1 Cu"}, "after": {"eV_against_the_top_on_the_structures_mesh": -0.3, "parting_B1–O4_Å": 3.2, "bonded": "B to 3 Cu; H to 1 Cu; O to 3 Cu; N to 1 Cu"}}, "at_the_top": {"bonds_to_the_slab_Å": {"B1–Cu(s)": [2.06, 2.11, 2.25], "H2–Cu(s)": [1.78], "O4–Cu(s)": [2.12, 2.17], "N14–Cu(s)": [2.28]}, "own_bonds_Å": {"B1–H2": 1.26, "B1–H3": 1.2, "O4–C5": 1.43, "C5–C7": 1.53, "C5–C11": 1.53, "C11–N14": 1.48, "N14–C15": 1.48, "N14–C19": 1.48}, "bader_charge_e": -0.63, "bader_charges_e": {"B1": 0.97, "O4": -1.05, "C5": 0.5, "C7": 0.01, "C11": 0.29, "N14": -0.93, "C15": 0.29, "C19": 0.29}, "work_function_eV": {"clean": 5.02, "with_it": 3.72}, "d_band_centre_of_the_bonded_atoms_when_clean_eV": -2.44, "largest_move_of_a_slab_atom_Å": 0.21, "wavenumbers_cm-1": "279i 62 69 79 133 148 188 192 208 223 241 297 306 318 338 369 430 441 462 494 506 536 599 780 812 828 895 911 990 1010 1032 1067 1079 1108 1148 1164 1169 1222 1265 1287 1311 1346 1359 1382 1399 1415 1423 1425 1429 1438 1441 1446 2089 2541 2844 2865 2871 2881 2913 2922 2967 2979 2989 3007 3020 3032"}}, "notes": ["In RPBE the reactant lies above the free molecule at this structure, so that method's rates here mean little.", "No barrier was sought between the gas and its adsorbed state."], "run_times": ["a search for a fragment's poses with the learned potential PET-MAD (86 atoms): 583 s on 16 vCPUs (AMD EPYC).", "a search for a step's saddles with the learned potential PET-MAD (86 atoms): 1,026 s on 16 vCPUs (AMD EPYC).", "rev-vdW-DF2 search for a saddle and its ends in our DFT code, with the learned potential PET-MAD choosing the steps (86 atoms): 876 s on 16 vCPUs (Intel Xeon).", "rev-vdW-DF2 relaxation of a slab in our DFT code (64 atoms): 33 s on 16 vCPUs (AMD EPYC).", "rev-vdW-DF2 single point on a slab in our DFT code, with a search for lower electronic states, 3 runs (64 to 86 atoms): 22 to 458 s each on 16 vCPUs (AMD EPYC).", "r²SCAN+rVV10 single point on a slab in our DFT code, with a search for lower electronic states, 2 runs (64 to 86 atoms): 210 to 331 s each on 16 vCPUs (AMD EPYC).", "optB88-vdW single point on a slab in our DFT code, with a search for lower electronic states, 2 runs (64 to 86 atoms): 73 to 175 s each on 16 vCPUs (Intel Xeon).", "RPBE single point on a slab in our DFT code, with a search for lower electronic states, 2 runs (64 to 86 atoms): 50 to 78 s each on 16 vCPUs (AMD EPYC, Intel Xeon).", "searches for saddles and their ends with a learned potential, and not DFT (86 atoms): 19 s on one shared H100.", "rev-vdW-DF2 force constants of an adsorbate by finite differences in our DFT code, 4 runs (86 atoms): 859 to 1,418 s each on 16 vCPUs (AMD EPYC, Intel Xeon)."]}